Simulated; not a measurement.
{"formula": "BiCu2GaSe4", "space_group": "I-42m", "property": "relaxed structure and formation energy", "method": {"name": "r²SCAN+rVV10", "program": "dft"}, "notes": ["A learned potential took the relaxation's first steps, and DFT finished it. No distortion of lower symmetry was looked for, except any that an order of spins or orbitals brings, so the crystal may be unstable against one.", "The values with spin–orbit coupling rest on a further run, with no atom moved. All the others leave it out. In our tests on four compounds of Pb, formation energies lay 0.12 eV per atom below measured enthalpies on average without the coupling, and 0.03 below with it.", "The hull is built from a list of measured and predicted phases of these elements, in the same method. Most of those were relaxed by a learned potential and then loosely by DFT, which in a few left the potential's cell as it was.", "In our tests the cohesive energies of 22 transition metals missed by 0.4 eV per atom on average, and a compound carries its elements' errors in proportion.", "Without spin–orbit coupling, which lowers free atoms of Tl, Pb, Bi and Po, the cohesive energy is too high.", "Our list of phases has no other structure of this formula, so none was compared.", "Its two gaps alone don't show whether spin–orbit coupling has inverted the bands.", "r²SCAN+rVV10 puts Cu's and Ag's filled d levels too high, so such a compound's gap is typically 0.6 to 1.1 eV too narrow, and can close.", "With spin–orbit coupling a gap in r²SCAN+rVV10 is usually too narrow, unless the bands are inverted, so it needn't be nearer the real one than the gap without."], "caution": "Some of these results are doubtful; see the notes after them.", "structure": {"cell": {"a": 5.908, "c": 11.109}, "sites": [["Bi", "2a", 0, 0, 0], ["Cu", "4d", 0, 0.5, 0.25], ["Ga", "2b", 0, 0, 0.5], ["Se", "8i", 0.2191, 0.2191, 0.3574]], "relaxed_in": "r²SCAN+rVV10", "before_relaxation": {"source": "a calculated one from the Alexandria database", "space_group": "I-42m", "cell": {"a": 5.97, "c": 11.397}, "sites": [["Bi", "2a", 0, 0, 0], ["Cu", "4d", 0, 0.5, 0.25], ["Ga", "2b", 0, 0, 0.5], ["Se", "8i", 0.2208, 0.2208, 0.3578]]}}, "values": {"formation_energy_eV_per_atom": -0.357, "energy_above_hull_meV_per_atom": 89, "cohesive_energy_eV_per_atom": 3.44, "band_gap_eV": 0.43, "gap_is_direct": false, "least_direct_gap_eV": 0.84, "density_g_per_cm3": 6.18, "volume_Å3_per_atom": 24.24, "magnetic_order": "none", "formation_energy_with_spin_orbit_eV_per_atom": -0.334, "band_gap_with_spin_orbit_eV": 0.16, "least_direct_gap_with_spin_orbit_eV": 0.6, "dimensions_of_bonding": 3, "is_polar": false, "nearest_neighbours_Å": {"Cu–Se": 2.42, "Ga–Se": 2.42, "Bi–Se": 2.83}, "neighbours": {"Bi": "4 Se at 2.83 Å [BiSe₄ tetrahedron]", "Cu": "4 Se at 2.42 Å [CuSe₄ tetrahedron, angles 104 to 121°]", "Ga": "4 Se at 2.42 Å [GaSe₄ tetrahedron, angles 98 to 115°]", "Se": "2 Cu at 2.42 Å, 1 Ga at 2.42 Å and 1 Bi at 2.83 Å"}, "lowest_mixture_of_other_formulas": [{"formula": "CuGaSe2", "space_group": "I-42d", "share_of_atoms": 0.5, "formation_energy_eV_per_atom": -0.561, "structure_is_from": "the Materials Project"}, {"formula": "Bi2Se3", "space_group": "R-3m", "share_of_atoms": 0.312, "formation_energy_eV_per_atom": -0.439, "structure_is_from": "the Materials Project"}, {"formula": "Cu3Se2", "space_group": "P-42_1m", "share_of_atoms": 0.156, "formation_energy_eV_per_atom": -0.182, "structure_is_from": "the Materials Project"}, {"formula": "Cu", "share_of_atoms": 0.031}], "energy_above_that_mixture_meV_per_atom": 89}, "notes_on_the_results": {"notes": ["With a gap as narrow as this crystal's, r²SCAN+rVV10 can put the wrong valley lowest, as it does in Ge.", "In a separate calculation of its elastic constants at 0 K, a strain lowered the structure's energy, so it came out mechanically unstable. These values are for it undistorted.", "Through its 4 Se, Bi shares corners with 8 Cu and 4 Ga. Through its 4 Se, Cu shares corners with 4 Bi, 4 Cu (Cu–Se–Cu 119°) and 4 Ga. Through its 4 Se, Ga shares corners with 4 Bi and 8 Cu.", "The formation energy is relative to rhombohedral Bi, fcc Cu, α-Ga and trigonal Se.", "No moments survive from a start with parallel spins.", "The band gap is indirect, from the zone-boundary point k = (0.5, 0, 0.5) to the zone-boundary point k = (0, 0, 1). The least direct gap lies at Γ. Here k is in the reciprocal axes of the conventional cell."], "on_the_method": {"known_error": "On compounds with a large volume per atom in our tests, it missed measured formation enthalpies by 0.06 eV per atom and volumes by 1.7% on average. Its competing phases and elements may have used any of our builds. Put on one zero, their energies agreed within 0.13 meV per atom in nine of ten, but about one magnetic run in fifty ended in another state."}}, "run_times": {"relaxation_and_ground_state": ["The learned potential PET-MAD, first guess at the structure, which DFT may not use (8 atoms): 14 s on 4 vCPUs (AMD EPYC).", "r²SCAN+rVV10 single point, 4 runs (8 atoms): from 9 s (75 k-points) to 17 s (256 k-points) on 4 vCPUs (AMD EPYC), summing to 53 s.", "r²SCAN+rVV10 relaxation (8 atoms, 5×5×5 k-mesh, 6 steps): 19 s on 4 vCPUs (AMD EPYC).", "r²SCAN+rVV10 single point with band energies, 2 runs (8 atoms, 147 k-points): 13 s (bands at 18 k-points) and 23 s (bands at 70 k-points) on 4 vCPUs (AMD EPYC).", "r²SCAN+rVV10+SOC single point with band energies, 2 runs (8 atoms, 75 k-points): 10 s (bands at 9 k-points) and 16 s (with a search for the band edges over many further k-points) on 16 vCPUs (AMD EPYC).", "Together these used 15 vCPU-minutes."]}}